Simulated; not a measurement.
{"series": "A free film of HfO2 with faces that come from the fluorite cube's {110}, 8 layers of cations thick, at its crystal's own lattice, with 4 × (H2O taken up) on each face of the cell", "what_changes": "the phase and its face", "about": "These values are gathered from the members' own records, and the series may have further members that aren't given here. A pair of members is compared in the methods that have both. The methods disagree on it if two put it in opposite orders, each by more than any stated margin, and it's otherwise too close to tell if one is within that margin. Signs are counted likewise. A percentage is null where the mean size is within the margin. Agreement between methods doesn't show that they're right.", "quantities": [{"quantity": "the mean surface energy of its two faces, against free H2O at 0 K, in J/m²", "methods_and_checks": ["Single points, in VASP unless another code is named, on r²SCAN+rVV10 structures that the learned potential PET-MAD searched, at 0 K with static nuclei. One-shot HSE06 is HSE06's energy and levels on r²SCAN+rVV10's orbitals, without self-consistency. r²SCAN+rVV10's adsorption energies of water, with no vibrations, against 10 heats measured on oxides' powders: 39% off on average (our mark is 25%), and 10 are too large in size; the changes between them are 59% off (mark 50%), and 26 of 33 go the right way. This missed our marks. r²SCAN+rVV10's adsorption energies of water and ammonia, with no vibrations, against 6 from thermal desorption off single faces of TiO2 and MgO: 24% off on average (our mark is 25%), and 5 are too large in size; the changes between them are 40% off (mark 50%), and 6 of 6 go the right way. This met our marks. r²SCAN+rVV10's surface energies with water, against 7 measured on powders: 62% off on average (our mark is 25%), and 0 are too large in size; the changes between them are 92% off (mark 50%), and 13 of 17 go the right way. This missed our marks. A search with twice the effort, from another seed, found a lower form, by over 0.02 J/m², in 3 of 34 films with an ending or moved ions that keep their phase. The largest gain was 0.09 J/m², or 8% of their mean surface energy. The records give the forms so found, but a film with no such start may have missed as much."], "members": [{"member": "monoclinic (P2₁/c), (-101)", "note": "Some of its molecules are on no cation, and its levels depend on how those are turned, so they aren't compared.", "r²SCAN+rVV10": -0.642, "r²SCAN": -0.635, "PBEsol": -0.724, "LDA": -1.191, "one-shot HSE06": -0.459}, {"member": "monoclinic (P2₁/c), (011)", "note": "The first empty level of the film lies so near the vacuum's that it may be a state of the vacuum. Some of its molecules are on no cation, and its levels depend on how those are turned, so they aren't compared.", "r²SCAN+rVV10": -0.535, "r²SCAN": -0.539, "PBEsol": -0.607, "LDA": -1.026, "one-shot HSE06": -0.388}, {"member": "monoclinic (P2₁/c), (110)", "note": "Some of its molecules are on no cation, and its levels depend on how those are turned, so they aren't compared.", "r²SCAN+rVV10": -0.656, "r²SCAN": -0.645, "PBEsol": -0.719, "LDA": -1.155, "one-shot HSE06": -0.469}, {"member": "polar orthorhombic (Pca2₁), (011)", "note": "Its faces have over 11 μC/cm² of uncancelled charge. The bare film that its change counts from is only metastable, 0.36 J/m² over one that has left the phase, in r²SCAN+rVV10. Some of its molecules are on no cation, and its levels depend on how those are turned, so they aren't compared."}, {"member": "polar orthorhombic (Pca2₁), (101)", "note": "A film that we count as having left this phase is 0.34 J/m² lower in r²SCAN+rVV10. Its faces have over 11 μC/cm² of uncancelled charge. Any faces with which it leaves its phase are passed over, so its faces needn't be those that it has at other thicknesses. The bare film that its change counts from is only metastable, 0.27 J/m² over one that has left the phase, in r²SCAN+rVV10. Some of its molecules are on no cation, and its levels depend on how those are turned, so they aren't compared."}, {"member": "polar orthorhombic (Pca2₁), (110)", "note": "Some of its molecules are on no cation, and its levels depend on how those are turned, so they aren't compared.", "r²SCAN+rVV10": -0.682, "r²SCAN": -0.674, "PBEsol": -0.738, "LDA": -1.196, "one-shot HSE06": -0.493}, {"member": "tetragonal (P4₂/nmc), (100)", "note": "A film that we count as having left this phase is 0.05 J/m² lower in r²SCAN+rVV10. Some of its molecules are on no cation, and its levels depend on how those are turned, so they aren't compared.", "r²SCAN+rVV10": -0.524, "r²SCAN": -0.547, "PBEsol": -0.602, "LDA": -0.955, "one-shot HSE06": -0.403}, {"member": "tetragonal (P4₂/nmc), (112)", "note": "A film that we count as having left this phase is 0.34 J/m² lower in r²SCAN+rVV10. Any faces with which it leaves its phase are passed over, so its faces needn't be those that it has at other thicknesses. The bare film that its change counts from is only metastable, 0.30 J/m² over one that has left the phase, in r²SCAN+rVV10.", "r²SCAN+rVV10": -0.634, "r²SCAN": -0.626, "PBEsol": -0.68, "LDA": -1.141, "one-shot HSE06": -0.408}], "agreement": {"margin": 0.02, "all methods": {"on_each_member's_sign": {"agree": 6, "disagree": 0}, "on_each_pair's_order": {"agree": 7, "disagree": 0, "too_close_to_tell": 8}}, "r²SCAN against r²SCAN+rVV10": {"on_each_member's_sign": {"agree": 6, "disagree": 0}, "on_each_pair's_order": {"agree": 11, "disagree": 0, "too_close_to_tell": 4}, "mean_difference": 0.00117, "mean_absolute_difference_as_percent_of_the_mean_size": 1.7, "mean_absolute_difference_in_changes_between_members_as_percent_of_their_mean_size": 17.8}, "PBEsol against r²SCAN+rVV10": {"on_each_member's_sign": {"agree": 6, "disagree": 0}, "on_each_pair's_order": {"agree": 10, "disagree": 0, "too_close_to_tell": 5}, "mean_difference": -0.0662, "mean_absolute_difference_as_percent_of_the_mean_size": 10.8, "mean_absolute_difference_in_changes_between_members_as_percent_of_their_mean_size": 22.0}, "LDA against r²SCAN+rVV10": {"on_each_member's_sign": {"agree": 6, "disagree": 0}, "on_each_pair's_order": {"agree": 10, "disagree": 0, "too_close_to_tell": 5}, "mean_difference": -0.498, "mean_absolute_difference_as_percent_of_the_mean_size": 81.4, "mean_absolute_difference_in_changes_between_members_as_percent_of_their_mean_size": 57.5}, "one-shot HSE06 against r²SCAN+rVV10": {"on_each_member's_sign": {"agree": 6, "disagree": 0}, "on_each_pair's_order": {"agree": 10, "disagree": 0, "too_close_to_tell": 5}, "mean_difference": 0.176, "mean_absolute_difference_as_percent_of_the_mean_size": 28.7, "mean_absolute_difference_in_changes_between_members_as_percent_of_their_mean_size": 56.4}}}, {"quantity": "the film's energy over the compound's usual crystal, against free H2O at 0 K, in meV per cation", "methods_and_checks": ["Single points, in VASP unless another code is named, on r²SCAN+rVV10 structures that the learned potential PET-MAD searched, at 0 K with static nuclei. One-shot HSE06 is HSE06's energy and levels on r²SCAN+rVV10's orbitals, without self-consistency. r²SCAN+rVV10's adsorption energies of water, with no vibrations, against 10 heats measured on oxides' powders: 39% off on average (our mark is 25%), and 10 are too large in size; the changes between them are 59% off (mark 50%), and 26 of 33 go the right way. This missed our marks. r²SCAN+rVV10's adsorption energies of water and ammonia, with no vibrations, against 6 from thermal desorption off single faces of TiO2 and MgO: 24% off on average (our mark is 25%), and 5 are too large in size; the changes between them are 40% off (mark 50%), and 6 of 6 go the right way. This met our marks. r²SCAN+rVV10's surface energies with water, against 7 measured on powders: 62% off on average (our mark is 25%), and 0 are too large in size; the changes between them are 92% off (mark 50%), and 13 of 17 go the right way. This missed our marks. A search with twice the effort, from another seed, found a lower form, by over 0.02 J/m², in 3 of 34 films with an ending or moved ions that keep their phase. The largest gain was 0.09 J/m², or 8% of their mean surface energy. The records give the forms so found, but a film with no such start may have missed as much."], "members": [{"member": "monoclinic (P2₁/c), (-101)", "note": "Some of its molecules are on no cation, and its levels depend on how those are turned, so they aren't compared.", "r²SCAN+rVV10": -173.7, "r²SCAN": -171.7, "PBEsol": -196.1, "LDA": -322.4, "one-shot HSE06": -124.3}, {"member": "monoclinic (P2₁/c), (011)", "note": "The first empty level of the film lies so near the vacuum's that it may be a state of the vacuum. Some of its molecules are on no cation, and its levels depend on how those are turned, so they aren't compared.", "r²SCAN+rVV10": -155.5, "r²SCAN": -156.6, "PBEsol": -176.4, "LDA": -298.4, "one-shot HSE06": -112.9}, {"member": "monoclinic (P2₁/c), (110)", "note": "Some of its molecules are on no cation, and its levels depend on how those are turned, so they aren't compared.", "r²SCAN+rVV10": -193.7, "r²SCAN": -190.5, "PBEsol": -212.4, "LDA": -341.1, "one-shot HSE06": -138.5}, {"member": "polar orthorhombic (Pca2₁), (011)", "note": "Its faces have over 11 μC/cm² of uncancelled charge. The bare film that its change counts from is only metastable, 0.36 J/m² over one that has left the phase, in r²SCAN+rVV10. Some of its molecules are on no cation, and its levels depend on how those are turned, so they aren't compared.", "r²SCAN+rVV10": -40.9, "r²SCAN": -30.7, "PBEsol": -60.8, "LDA": -193.8, "one-shot HSE06": 17.8}, {"member": "polar orthorhombic (Pca2₁), (101)", "note": "A film that we count as having left this phase is 0.34 J/m² lower in r²SCAN+rVV10. Its faces have over 11 μC/cm² of uncancelled charge. Any faces with which it leaves its phase are passed over, so its faces needn't be those that it has at other thicknesses. The bare film that its change counts from is only metastable, 0.27 J/m² over one that has left the phase, in r²SCAN+rVV10. Some of its molecules are on no cation, and its levels depend on how those are turned, so they aren't compared.", "r²SCAN+rVV10": -37.0, "r²SCAN": -27.4, "PBEsol": -51.4, "LDA": -180.8, "one-shot HSE06": 20.7}, {"member": "polar orthorhombic (Pca2₁), (110)", "note": "Some of its molecules are on no cation, and its levels depend on how those are turned, so they aren't compared.", "r²SCAN+rVV10": -149.4, "r²SCAN": -130.2, "PBEsol": -150.0, "LDA": -291.9, "one-shot HSE06": -68.6}, {"member": "tetragonal (P4₂/nmc), (100)", "note": "A film that we count as having left this phase is 0.05 J/m² lower in r²SCAN+rVV10. Some of its molecules are on no cation, and its levels depend on how those are turned, so they aren't compared.", "r²SCAN+rVV10": -22.6, "r²SCAN": -9.4, "PBEsol": -38.0, "LDA": -159.5, "one-shot HSE06": 39.9}, {"member": "tetragonal (P4₂/nmc), (112)", "note": "A film that we count as having left this phase is 0.34 J/m² lower in r²SCAN+rVV10. Any faces with which it leaves its phase are passed over, so its faces needn't be those that it has at other thicknesses. The bare film that its change counts from is only metastable, 0.30 J/m² over one that has left the phase, in r²SCAN+rVV10.", "r²SCAN+rVV10": -52.0, "r²SCAN": -30.1, "PBEsol": -58.1, "LDA": -209.1, "one-shot HSE06": 39.7}], "agreement": {"margin": 3.0, "all methods": {"on_each_member's_sign": {"agree": 4, "disagree": 4}, "on_each_pair's_order": {"agree": 24, "disagree": 2, "too_close_to_tell": 2}}, "r²SCAN against r²SCAN+rVV10": {"on_each_member's_sign": {"agree": 8, "disagree": 0}, "on_each_pair's_order": {"agree": 26, "disagree": 0, "too_close_to_tell": 2}, "mean_difference": 9.78, "mean_absolute_difference_as_percent_of_the_mean_size": 9.7, "mean_absolute_difference_in_changes_between_members_as_percent_of_their_mean_size": 12.0}, "PBEsol against r²SCAN+rVV10": {"on_each_member's_sign": {"agree": 8, "disagree": 0}, "on_each_pair's_order": {"agree": 27, "disagree": 0, "too_close_to_tell": 1}, "mean_difference": -14.8, "mean_absolute_difference_as_percent_of_the_mean_size": 14.4, "mean_absolute_difference_in_changes_between_members_as_percent_of_their_mean_size": 10.6}, "LDA against r²SCAN+rVV10": {"on_each_member's_sign": {"agree": 8, "disagree": 0}, "on_each_pair's_order": {"agree": 28, "disagree": 0}, "mean_difference": -147.0, "mean_absolute_difference_as_percent_of_the_mean_size": 142.1, "mean_absolute_difference_in_changes_between_members_as_percent_of_their_mean_size": 9.2}, "one-shot HSE06 against r²SCAN+rVV10": {"on_each_member's_sign": {"agree": 4, "disagree": 4}, "on_each_pair's_order": {"agree": 24, "disagree": 2, "too_close_to_tell": 2}, "mean_difference": 62.3, "mean_absolute_difference_as_percent_of_the_mean_size": 60.5, "mean_absolute_difference_in_changes_between_members_as_percent_of_their_mean_size": 22.5}}}, {"quantity": "the energy of the change from the bare film, against free H2O at 0 K, in eV for each (H2O taken up)", "methods_and_checks": ["Single points, in VASP unless another code is named, on r²SCAN+rVV10 structures that the learned potential PET-MAD searched, at 0 K with static nuclei. One-shot HSE06 is HSE06's energy and levels on r²SCAN+rVV10's orbitals, without self-consistency. r²SCAN+rVV10's adsorption energies of water, with no vibrations, against 10 heats measured on oxides' powders: 39% off on average (our mark is 25%), and 10 are too large in size; the changes between them are 59% off (mark 50%), and 26 of 33 go the right way. This missed our marks. r²SCAN+rVV10's adsorption energies of water and ammonia, with no vibrations, against 6 from thermal desorption off single faces of TiO2 and MgO: 24% off on average (our mark is 25%), and 5 are too large in size; the changes between them are 40% off (mark 50%), and 6 of 6 go the right way. This met our marks. r²SCAN+rVV10's surface energies with water, against 7 measured on powders: 62% off on average (our mark is 25%), and 0 are too large in size; the changes between them are 92% off (mark 50%), and 13 of 17 go the right way. This missed our marks. A search with twice the effort, from another seed, found a lower form, by over 0.02 J/m², in 3 of 34 films with an ending or moved ions that keep their phase. The largest gain was 0.09 J/m², or 8% of their mean surface energy. The records give the forms so found, but a film with no such start may have missed as much."], "members": [{"member": "monoclinic (P2₁/c), (-101)", "note": "Some of its molecules are on no cation, and its levels depend on how those are turned, so they aren't compared.", "r²SCAN+rVV10": -1.349, "r²SCAN": -1.218, "PBEsol": -1.202, "LDA": -1.572, "one-shot HSE06": -1.046}, {"member": "monoclinic (P2₁/c), (011)", "note": "The first empty level of the film lies so near the vacuum's that it may be a state of the vacuum. Some of its molecules are on no cation, and its levels depend on how those are turned, so they aren't compared.", "r²SCAN+rVV10": -1.465, "r²SCAN": -1.332, "PBEsol": -1.303, "LDA": -1.663, "one-shot HSE06": -1.165}, {"member": "monoclinic (P2₁/c), (110)", "note": "Some of its molecules are on no cation, and its levels depend on how those are turned, so they aren't compared.", "r²SCAN+rVV10": -1.511, "r²SCAN": -1.364, "PBEsol": -1.329, "LDA": -1.698, "one-shot HSE06": -1.173}, {"member": "polar orthorhombic (Pca2₁), (011)", "note": "Its faces have over 11 μC/cm² of uncancelled charge. The bare film that its change counts from is only metastable, 0.36 J/m² over one that has left the phase, in r²SCAN+rVV10. Some of its molecules are on no cation, and its levels depend on how those are turned, so they aren't compared.", "r²SCAN+rVV10": -1.421, "r²SCAN": -1.279, "PBEsol": -1.257, "LDA": -1.632, "one-shot HSE06": -1.111}, {"member": "polar orthorhombic (Pca2₁), (101)", "note": "A film that we count as having left this phase is 0.34 J/m² lower in r²SCAN+rVV10. Its faces have over 11 μC/cm² of uncancelled charge. Any faces with which it leaves its phase are passed over, so its faces needn't be those that it has at other thicknesses. The bare film that its change counts from is only metastable, 0.27 J/m² over one that has left the phase, in r²SCAN+rVV10. Some of its molecules are on no cation, and its levels depend on how those are turned, so they aren't compared.", "r²SCAN+rVV10": -1.509, "r²SCAN": -1.37, "PBEsol": -1.341, "LDA": -1.712, "one-shot HSE06": -1.199}, {"member": "polar orthorhombic (Pca2₁), (110)", "note": "Some of its molecules are on no cation, and its levels depend on how those are turned, so they aren't compared.", "r²SCAN+rVV10": -1.569, "r²SCAN": -1.421, "PBEsol": -1.378, "LDA": -1.747, "one-shot HSE06": -1.233}, {"member": "tetragonal (P4₂/nmc), (112)", "note": "A film that we count as having left this phase is 0.34 J/m² lower in r²SCAN+rVV10. Any faces with which it leaves its phase are passed over, so its faces needn't be those that it has at other thicknesses. The bare film that its change counts from is only metastable, 0.30 J/m² over one that has left the phase, in r²SCAN+rVV10.", "r²SCAN+rVV10": -1.544, "r²SCAN": -1.396, "PBEsol": -1.353, "LDA": -1.732, "one-shot HSE06": -1.192}], "agreement": {"margin": 0.03, "all methods": {"on_each_member's_sign": {"agree": 7, "disagree": 0}, "on_each_pair's_order": {"agree": 15, "disagree": 0, "too_close_to_tell": 6}}, "r²SCAN against r²SCAN+rVV10": {"on_each_member's_sign": {"agree": 7, "disagree": 0}, "on_each_pair's_order": {"agree": 18, "disagree": 0, "too_close_to_tell": 3}, "mean_difference": 0.141, "mean_absolute_difference_as_percent_of_the_mean_size": 9.5, "mean_absolute_difference_in_changes_between_members_as_percent_of_their_mean_size": 9.3}, "PBEsol against r²SCAN+rVV10": {"on_each_member's_sign": {"agree": 7, "disagree": 0}, "on_each_pair's_order": {"agree": 16, "disagree": 0, "too_close_to_tell": 5}, "mean_difference": 0.172, "mean_absolute_difference_as_percent_of_the_mean_size": 11.6, "mean_absolute_difference_in_changes_between_members_as_percent_of_their_mean_size": 21.8}, "LDA against r²SCAN+rVV10": {"on_each_member's_sign": {"agree": 7, "disagree": 0}, "on_each_pair's_order": {"agree": 18, "disagree": 0, "too_close_to_tell": 3}, "mean_difference": -0.198, "mean_absolute_difference_as_percent_of_the_mean_size": 13.4, "mean_absolute_difference_in_changes_between_members_as_percent_of_their_mean_size": 20.8}, "one-shot HSE06 against r²SCAN+rVV10": {"on_each_member's_sign": {"agree": 7, "disagree": 0}, "on_each_pair's_order": {"agree": 15, "disagree": 0, "too_close_to_tell": 6}, "mean_difference": 0.321, "mean_absolute_difference_as_percent_of_the_mean_size": 21.7, "mean_absolute_difference_in_changes_between_members_as_percent_of_their_mean_size": 26.5}}}, {"quantity": "the mean surface stress, in N/m", "methods_and_checks": ["Single points, in VASP unless another code is named, on r²SCAN+rVV10 structures that the learned potential PET-MAD searched, at 0 K with static nuclei. One-shot HSE06 is HSE06's energy and levels on r²SCAN+rVV10's orbitals, without self-consistency. It hasn't been checked against measurements. A search with twice the effort, from another seed, found a lower form, by over 0.02 J/m², in 3 of 34 films with an ending or moved ions that keep their phase. The largest gain was 0.09 J/m², or 8% of their mean surface energy. The records give the forms so found, but a film with no such start may have missed as much."], "members": [{"member": "monoclinic (P2₁/c), (-101)", "note": "Some of its molecules are on no cation, and its levels depend on how those are turned, so they aren't compared.", "r²SCAN+rVV10": 0.19}, {"member": "monoclinic (P2₁/c), (011)", "note": "The first empty level of the film lies so near the vacuum's that it may be a state of the vacuum. Some of its molecules are on no cation, and its levels depend on how those are turned, so they aren't compared.", "r²SCAN+rVV10": 0.09}, {"member": "monoclinic (P2₁/c), (110)", "note": "Some of its molecules are on no cation, and its levels depend on how those are turned, so they aren't compared.", "r²SCAN+rVV10": 0.21}, {"member": "polar orthorhombic (Pca2₁), (011)", "note": "Its faces have over 11 μC/cm² of uncancelled charge. The bare film that its change counts from is only metastable, 0.36 J/m² over one that has left the phase, in r²SCAN+rVV10. Some of its molecules are on no cation, and its levels depend on how those are turned, so they aren't compared."}, {"member": "polar orthorhombic (Pca2₁), (101)", "note": "A film that we count as having left this phase is 0.34 J/m² lower in r²SCAN+rVV10. Its faces have over 11 μC/cm² of uncancelled charge. Any faces with which it leaves its phase are passed over, so its faces needn't be those that it has at other thicknesses. The bare film that its change counts from is only metastable, 0.27 J/m² over one that has left the phase, in r²SCAN+rVV10. Some of its molecules are on no cation, and its levels depend on how those are turned, so they aren't compared."}, {"member": "polar orthorhombic (Pca2₁), (110)", "note": "Some of its molecules are on no cation, and its levels depend on how those are turned, so they aren't compared.", "r²SCAN+rVV10": -0.63}, {"member": "tetragonal (P4₂/nmc), (100)", "note": "A film that we count as having left this phase is 0.05 J/m² lower in r²SCAN+rVV10. Some of its molecules are on no cation, and its levels depend on how those are turned, so they aren't compared.", "r²SCAN+rVV10": 1.84}, {"member": "tetragonal (P4₂/nmc), (112)", "note": "A film that we count as having left this phase is 0.34 J/m² lower in r²SCAN+rVV10. Any faces with which it leaves its phase are passed over, so its faces needn't be those that it has at other thicknesses. The bare film that its change counts from is only metastable, 0.30 J/m² over one that has left the phase, in r²SCAN+rVV10.", "r²SCAN+rVV10": 0.96}]}, {"quantity": "the polar shift in the film's middle, as a percentage of the crystal's", "methods_and_checks": ["Single points, in VASP unless another code is named, on r²SCAN+rVV10 structures that the learned potential PET-MAD searched, at 0 K with static nuclei. One-shot HSE06 is HSE06's energy and levels on r²SCAN+rVV10's orbitals, without self-consistency. It hasn't been checked against measurements. A search with twice the effort, from another seed, found a lower form, by over 0.02 J/m², in 3 of 34 films with an ending or moved ions that keep their phase. The largest gain was 0.09 J/m², or 8% of their mean surface energy. The records give the forms so found, but a film with no such start may have missed as much. With hydrogen on the faces, the levels depend on which of several nearly tied arrangements is lowest. In 33 of our first 94 watered films with several forms, those within 0.1 eV of each other differed by over 0.5 eV in the vacuum's step, and by up to 1.9 eV, or 30% of an ionisation energy."], "members": [{"member": "polar orthorhombic (Pca2₁), (011)", "note": "Its faces have over 11 μC/cm² of uncancelled charge. The bare film that its change counts from is only metastable, 0.36 J/m² over one that has left the phase, in r²SCAN+rVV10. Some of its molecules are on no cation, and its levels depend on how those are turned, so they aren't compared.", "r²SCAN+rVV10": 65.0}, {"member": "polar orthorhombic (Pca2₁), (101)", "note": "A film that we count as having left this phase is 0.34 J/m² lower in r²SCAN+rVV10. Its faces have over 11 μC/cm² of uncancelled charge. Any faces with which it leaves its phase are passed over, so its faces needn't be those that it has at other thicknesses. The bare film that its change counts from is only metastable, 0.27 J/m² over one that has left the phase, in r²SCAN+rVV10. Some of its molecules are on no cation, and its levels depend on how those are turned, so they aren't compared.", "r²SCAN+rVV10": 55.0}, {"member": "polar orthorhombic (Pca2₁), (110)", "note": "Some of its molecules are on no cation, and its levels depend on how those are turned, so they aren't compared.", "r²SCAN+rVV10": 97.0}]}]}